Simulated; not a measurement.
{"formula": "HgRu2O6", "space_group": "P-31m", "property": "refractive index and optical absorption", "method": {"name": "r²SCAN by independent particles, moved to HSE06's gap, without excitons, local fields, phonons or spin–orbit coupling", "program": "dft", "known_error": "We have no test on magnets, and in our tests on 54 other crystals with direct gaps over 1.2 eV, it missed the refractive index measured below the gap by 3% on average."}, "notes": ["Spin–orbit coupling, which is left out, may change the gap and this spectrum.", "The onsets share the error of HSE06's gap. In our one test on a magnet of a 4d or 5d metal HSE06's gap was about 2 eV wider than the measured one, and in 44 magnetic insulators of 3d metals it missed by 0.7 eV on average.", "The remaining notes are on the crystal's structure and ground state.", "The magnetic orders were compared without spin–orbit coupling, which is strong on Ru, and can change which is lowest.", "r²SCAN can choose the wrong magnetic order, or give one to a crystal that really has none."], "caution": "Some of these results are doubtful; see the notes after them.", "structure": {"cell": {"a": 5.19, "c": 4.791}, "sites": [["Hg", "1a", 0, 0, 0], ["Ru", "2d", "1/3", "2/3", 0.5], ["O", "6k", 0.3733, 0, 0.2811]], "relaxed_in": "r²SCAN", "starting_structure": "a calculated one from the Alexandria database"}, "values": {"refractive_index_at_long_wavelengths": 3.12, "electronic_permittivity": 9.73, "refractive_index_at_589_nm": 4.16, "refractive_index_at_589_nm_by_polarisation": {"across c": 4.42, "along c": 3.58}, "birefringence_at_long_wavelengths": 0.528, "birefringence_at_589_nm": 1.132, "abbe_number": null, "onset_of_direct_absorption_at_1_per_μm_eV": 1.68, "onset_above_band_gap_eV": 0.25, "onset_of_direct_absorption_at_10_per_μm_eV": 1.96, "direct_absorption_at_589_nm_per_μm": 16, "efficiency_of_an_ideal_solar_cell_0.5_μm_thick_by_direct_absorption_percent": 24.1}, "ground_state": {"method": "r²SCAN", "program": "dft", "energy_above_hull_meV_per_atom": 36, "magnetic_order": "antiferromagnetic"}, "notes_on_the_results": {"notes": ["Every transition is moved up by 1.14 eV, which makes the least direct gap 1.56 eV, as in HSE06. The band gap in HSE06 is 1.43 eV, and without phonons nothing is absorbed between the two.", "The transition across r²SCAN's least direct gap is forbidden or nearly so: its Kane energy 2|p|²/m is under 0.01 eV. The first transition at that point whose mean Kane energy is 1 eV or more lies 2.83 eV higher.", "Some polarisation reaches 1 per μm at 1.65 eV, and at 1.77 eV all of them do, a spread of 0.11 eV. By axis, it is first reached at 1.66 eV across c and 1.76 eV along c.", "Up to 9 eV, the mean ε₂, smoothed by 0.1 eV, has peaks of 16 at 2.5 eV and 7.8 at 6.4 eV.", "Light of 589 nm lies above the direct gap, so the index there is the real part of a complex one, which we haven't tested and which can change fast with the wavelength. The mean index doesn't rise from 656 nm to 486, where it is 4.05 and 3.76, so it has no Abbe number.", "Sunlight (AM1.5G) offers 31.6 mA/cm² above the band gap of 1.43 eV, of which a film 500 nm thick on a mirror, with no reflection at its front, absorbs 23.3 by direct transitions. With only the radiative loss of a perfect absorber with that gap, a film's efficiency would be 24.1%. That is as uncertain as the absorption near the edge.", "The shift exceeds the gap that it corrects, so the strength of the absorption near the edge is uncertain. Where that absorption is strong, the index is uncertain too, even at long wavelengths. In a magnet one shift for all transitions is crude, and those within an ion's own shell, which colour many such crystals, are missing. Its magnetic order, with its orbitals, has less symmetry than the given structure, and so adds to any difference between polarisations. Domains, or warmth, would average that part out. If p, d or f levels of Hg form a band edge, spin–orbit coupling mixes them, which can brighten a weak or forbidden transition, though not one that parity forbids, and can shrink the spread between polarisations.", "The order of its spins splits polarisations that the given structure makes alike, so the spread of the onsets is unsure, and the birefringence may owe something to that order.", "HSE06 can hold up moments and open a false gap in a compound of a 4d or 5d metal that is really a metal, as many ruthenates and molybdates are.", "The remaining notes are on the crystal's structure and ground state.", "In its magnetic order, a distortion strains the crystal by up to 0.8% and shifts atoms by up to 0.05 Å, which is averaged out in the structure that is given.", "The ground state's band edges weren't searched for again with spin–orbit coupling, so its gap with that may be too wide.", "Without a U, the gap in r²SCAN of a compound with moments on an open d shell can be several times too narrow."]}, "run_times": {"this_property": ["HSE06 single point with band energies (36 atoms, 18 k-points, bands at 6 k-points, spin-polarised): 1.9 min on 32 vCPUs (Intel Xeon).", "r²SCAN single point with independent-particle optics (36 atoms, 128 k-points, 316 bands, k·p interpolation between the k-points, spin-polarised): 2.8 min on 16 vCPUs (Intel Xeon).", "r²SCAN single point with independent-particle optics (36 atoms, 128 k-points, 1 k-point for the optics, 81 empty bands, spin-polarised): 2.2 min on 16 vCPUs (Intel Xeon).", "Together these used 2.3 vCPU-hours."]}}